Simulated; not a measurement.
{"formula": "CrVCl4", "space_group": "C2/c", "property": "magnetic ground state among collinear orders", "method": {"name": "r²SCAN+U (U = 1 eV on Cr and 1 eV on V)", "program": "dft", "known_error": "On oxides and halides with a U in our tests, it told rightly whether a magnet has a net moment or is an antiferromagnet in 158 of 184, missed measured ordered moments by 0.3 μB on average, and gave an order to 10 of 11 that really have none. Its competing phases and elements may have used any of our builds. Put on one zero, their energies agreed within 0.13 meV per atom in nine of ten, but about one magnetic run in fifty ended in another state."}, "notes": ["The moments are spins alone, and a site's is that within a sphere whose radius is about 0.4 of its atom's shortest bond.", "A label such as Cl1 counts that element's sites, in the structure's order.", "In our tests on five chlorides and bromides, the gap in r²SCAN with a U was up to 1.5 eV too narrow.", "With a U, an order of the d orbitals can distort a crystal far more than it really does."], "caution": "Some of these results are doubtful; see the notes after them.", "structure": {"cell": {"a": 9.972, "b": 10.169, "c": 7.259, "beta": 130.99}, "sites": [["Cr", "4c", 0.25, 0.25, 0], ["V", "4a", 0, 0, 0], ["Cl", "8f", 0.0159, 0.2441, 0.0115], ["Cl", "8f", 0.2308, 0.0106, 0.959]], "relaxed_in": "r²SCAN+U (U = 1 eV on Cr and 1 eV on V)", "starting_structure": "a calculated one from the Alexandria database"}, "values": {"magnetic_order": "antiferromagnetic", "kind_of_order_is_decided_in_this_method": true, "net_moment_μB_per_formula_unit": 0.0, "site_moments_μB": {"Cr": [3.45, -3.45], "V": [2.48, -2.48], "Cl1": [0.03, -0.03]}, "list_of_orders_from_another_structure_or_filling": [{"order": "the ground state's order (spins opposed in all of the V–V pairs at 3.63 Å, half of the Cr–V pairs at 3.65 Å, all of the Cr–Cr pairs at 3.78 Å and all at 6.25 Å)", "energy_meV_per_magnetic_atom": -157}, {"order": "spins opposed in all of the V–V pairs at 3.63 Å, half of the Cr–V pairs at 3.65 Å, all of the Cr–Cr pairs at 3.78 Å and none at 6.25 Å", "energy_meV_per_magnetic_atom": -10.2}, {"order": "spins opposed in all of the V–V pairs at 3.63 Å, half of the Cr–V pairs at 3.65 Å, none of the Cr–Cr pairs at 3.78 Å and all at 6.25 Å", "energy_meV_per_magnetic_atom": -5.5}, {"order": "parallel spins", "energy_meV_per_magnetic_atom": 0}, {"order": "Cr opposed to V (spins opposed in none of the V–V pairs at 3.63 Å, all of the Cr–V pairs at 3.65 Å, none of the Cr–Cr pairs at 3.78 Å and none at 6.25 Å)", "energy_meV_per_magnetic_atom": 1.4}]}, "ground_state": {"method": "r²SCAN+U", "program": "dft", "energy_above_hull_meV_per_atom": 7}, "notes_on_the_results": {"notes": ["By their coarse meshes of k-points, the list's energies can be several meV off.", "The runs in the list of orders had another structure, spin state or filling of the orbitals than the ground state, so their energies don't measure the coupling of its spins.", "The crystal's relaxation began in space group Imma with 12 atoms in the primitive cell, and didn't keep that symmetry.", "Spins are opposed in all of the Cr–V pairs at 3.56 Å and in all of the V–V pairs at 3.63 Å.", "This is the lowest state found from 22 collinear starts. The list's distances and energies, per Cr or V atom, are from rougher runs with fewer k-points, on one structure from earlier in the search, far from the final one. With the two compared states relaxed and with the full k-points, this state lies 18.2 meV per Cr or V atom below parallel spins. The list leaves out further states, from −4.0 up.", "Parallel spins gain 39 meV per Cr or V atom by a distortion that changes the crystal's symmetry, to which an opposed order led, and the comparison allows for that.", "The electrons with a U may settle in several states, and this is the lowest that a search found in this cell. The orbitals with a U have less symmetry than the starting structure, and the atoms were free to follow."]}}